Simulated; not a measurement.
{"film": "amorphous TeO₂", "guest": "V", "charge": "+2", "method": "Plane-wave PAW DFT in our DFT code, at Γ, in fixed periodic cells with one added atom of the guest. Many starts were proposed by a learned potential, and r²SCAN found every structure here, with a cutoff of 330 eV, coarse grids and a held total spin. Energies are single points at those structures, with a free spin and the program's search for lower electronic states, in r²SCAN, r²SCAN+rVV10 and PBEsol at 570 eV, and in HSE06 and DD-PBE0 at 510 eV. (The cutoffs are smooth, and the program's warnings quote their upper ends, 10% higher.) Another method may prefer another site, spin or path than r²SCAN's. DD-PBE0 is PBE0 with 1/ε∞ of exact exchange, here 0.22. A full shell with a wide gap was tested for a magnetic state only in r²SCAN. There is no spin–orbit coupling, and no thermal or zero-point term. A cell's highest filled and lowest empty Kohn–Sham levels are given where they lie at the guest, shifted for its images, which can put them outside the gap.", "cells": "The film is modelled by 6 periodic cells, with no surface, which were chosen from 8 for a low energy and a wide gap. First the learned potential PET-MAD-S 1.6 quenched them from the melt at a median rate of about 50 K/ps, with springs to keep hot anions from pairing. r²SCAN, in an earlier build of our DFT code, then aged each by keeping whichever of over 100 local disturbances lowered it, and r²SCAN+rVV10 relaxed it to zero stress. This record uses 2 of them.", "check_against_measurements": "This film and charge haven't been checked. In the method's main check, which it missed, singly charged ions' barriers in SiO₂ and As₂Se₃ were about a quarter too low. Six looser comparisons were from 56% too low to 31% too high, and four disputed or doubtful measurements were missed by factors of 2 to 9.", "known_errors": "Cells' barriers scatter by a median 21% of their mean. A missed chain leaves a barrier too high, and a missed site too low. Searched twice as hard from another seed, 11 barriers under 2.8 eV moved by a mean of 7% (37% at worst). Higher ones are usually too high: 11 moved by a mean of 12% (39% at worst), mostly downwards. The RPA, at r²SCAN's structures, differed from 113 full shells' barriers by a mean of 4%, and VASP's r²SCAN from 14 barriers by 1%. In cells four times as large, 9 barriers at charge +1 moved by a mean of 1.4%, and 3 other saddles weren't found again. Real films have rarer and deeper traps, and other defects, than a few small cells do.", "film_alone": {"atoms_in_a_cell": {"O": 68, "Te": 34}, "density_g_per_cm3": 5.61, "r²SCAN_permittivity_at_Γ_as_a_median_of_three_cells": {"static": 24.56, "optical": 4.49}, "gap_at_Γ_eV": {"r²SCAN": 3.12, "r²SCAN+rVV10": 3.09, "PBEsol": 2.74, "HSE06": 3.91, "DD-PBE0": 4.42}}, "definitions": "A cell's barrier is the highest top on the lowest chain of hops found that takes the guest from its lowest site to a site at least 10 Å away, and counts from the lowest site. The search, in r²SCAN, pulled the guest from the low sites in many directions, ran elastic bands between some of them, converged the saddles that mattered, and relaxed to both sides of each. The other methods were run only at the first site and r²SCAN's one or two highest tops, so they can miss their own highest. It's that atom's own barrier, with no field and no other defect. The charge is the whole cell's, and the barrier has no correction for its images. The film's strain energy is that of its atoms as they stand, with the guest taken away, over the untouched film. Its lasting change compares the last site with the first, each emptied and relaxed. Two of the film's atoms count as bonded up to 0.33 Å over their covalent radii's sum, unless both are Si, Ge, B or P and they share two or more N, O or C neighbours. A bond is listed as broken or made only if their distance also changes by over 0.5 Å, and a metal's contacts with metals, Si or Ge aren't listed.", "this_charge's_mean_energy_over_the_stablest_at_mid-gap_eV": {"HSE06": 0.44}, "mean_barrier_eV": {"r²SCAN": 3.04, "r²SCAN+rVV10": 3.04, "PBEsol": 2.56, "HSE06": 3.07, "DD-PBE0": 3.03}, "methods_spread_percent_of_r²SCAN's": 17, "methods_agree_on_the_cells'_order": true, "rates": {"about": "log₁₀ of the rate a second of such a move, from each method's mean barrier, with an assumed prefactor of 10¹³ a second, no field, and the film and the charge unchanged. An error of 0.2 eV is 1.5 powers of ten at 400 °C.", "100 °C": {"r²SCAN": -28.1, "r²SCAN+rVV10": -28.1, "PBEsol": -21.6, "HSE06": -28.5, "DD-PBE0": -27.9, "r²SCAN's_slowest_and_fastest_cells": [-30.0, -26.2]}, "400 °C": {"r²SCAN": -9.8, "r²SCAN+rVV10": -9.8, "PBEsol": -6.2, "HSE06": -10.0, "DD-PBE0": -9.7, "r²SCAN's_slowest_and_fastest_cells": [-10.8, -8.8]}}, "by_cell": {"cell 1": {"search": "4 paths that a learned potential proposed, 268 pulls (104 of them drawing together atoms of the film that had lost a bond) and 9 bands met 219 sites and 25 converged saddles, in 17,091 force calls, of which the last 8,186 gained little or nothing.", "barrier_eV": {"r²SCAN": 3.18, "r²SCAN+rVV10": 3.18, "PBEsol": 2.64, "HSE06": 3.17, "DD-PBE0": 3.13}, "r²SCAN": {"lowest_site": {"film's_bonds_changed": {"broken": {"Te–O": 11}, "made": {"Te–O": 9, "Te–Te": 1}}, "neighbours_Å": "O 1.70, O 1.90, O 1.90, O 1.99, O 2.04, O 2.17", "guest's_Bader_charge_e": 2.19, "cell's_moment_μB": 1.0, "guest's_Hirshfeld_moment_μB": 0.95, "highest_filled_level": {"over_the_film's_valence_edge_eV": 0.94, "share_on_the_guest": 0.73}, "lowest_empty_level": {"over_the_film's_valence_edge_eV": 2.33, "share_on_the_guest": 0.64}, "film's_strain_energy_eV": 8.97, "atoms_within_3.6_Å_of_the_guest_xyz": "O -0.78 -0.07 -1.50; O 0.56 1.81 0.05; O 1.73 -0.61 -0.50; O -0.13 -1.90 0.59; O -1.64 0.63 1.03; O 0.70 0.10 2.05; Te 1.68 -2.36 0.27; Te -0.50 1.26 2.88; Te 1.62 2.96 -0.99; O -2.36 2.33 -1.28; Te -3.08 1.76 0.33; Te -2.52 -0.21 -2.52"}, "highest_top": {"distance_from_the_lowest_site_Å": 10.0, "film's_bonds_changed_since_then": {"broken": {"Te–O": 10}, "made": {"Te–O": 12, "Te–Te": 1}}, "neighbours_Å": "O 1.58, O 1.85, O 1.86, O 2.13", "guest's_Bader_charge_e": 2.0, "cell's_moment_μB": 1.0, "guest's_Hirshfeld_moment_μB": 0.94, "highest_filled_level": {"over_the_film's_valence_edge_eV": 0.98, "share_on_the_guest": 0.38}, "lowest_empty_level": {"over_the_film's_valence_edge_eV": 2.33, "share_on_the_guest": 0.62}, "film's_strain_energy_eV": 8.94, "atoms_within_3.6_Å_of_the_guest_xyz": "O -0.99 -1.13 0.51; O 0.94 -0.96 -1.28; O 0.59 0.84 1.54; O 0.11 1.48 -1.53; O -3.05 0.22 -0.45; O -2.15 0.77 2.13; Te -0.95 3.02 -0.91; Te -0.58 1.14 3.09; Te 1.73 -2.71 -1.05; O 3.35 0.77 -0.31; O 0.81 -3.33 0.45; Te -0.16 0.46 -3.49; Te 2.76 -0.50 2.17"}, "hops": [{"top_eV": 1.31, "neighbours_at_the_top_Å": "O 1.72, O 1.83, O 1.89, O 1.90, O 1.98", "next_site_eV": 0.51, "neighbours_there_Å": "O 1.71, O 1.86, O 1.87, O 1.89, O 1.98", "guest_moves_Å": 0.6, "film's_largest_move_Å": 1.0}, {"top_eV": 1.72, "neighbours_at_the_top_Å": "O 1.70, O 1.87, O 1.92, O 1.93, O 2.14, O 2.39", "next_site_eV": 0.15, "neighbours_there_Å": "O 1.62, O 1.86, O 1.95, O 1.98, O 2.02", "guest_moves_Å": 1.9, "film's_largest_move_Å": 2.1, "lesser_sites_passed": 2}, {"top_eV": 2.05, "top_is": "the highest point of a pull or a band, as no saddle converged", "neighbours_at_the_top_Å": "O 1.64, O 1.98, O 2.02, O 2.04, O 2.06, O 2.43", "next_site_eV": 1.52, "neighbours_there_Å": "O 1.62, O 1.82, O 1.88, O 1.89", "guest_moves_Å": 2.1, "film's_largest_move_Å": 2.3, "lesser_sites_passed": 4}, {"top_eV": 1.99, "neighbours_at_the_top_Å": "O 1.62, O 1.82, O 1.87, O 1.92", "next_site_eV": 0.12, "neighbours_there_Å": "O 1.67, O 1.84, O 1.90, O 1.91, O 1.98", "guest_moves_Å": 2.5, "film's_largest_move_Å": 2.2, "lesser_sites_passed": 4}, {"top_eV": 0.97, "neighbours_at_the_top_Å": "O 1.75, O 1.82, O 1.92, O 1.93, Te 2.72", "next_site_eV": 0.12, "neighbours_there_Å": "O 1.66, O 1.88, O 1.91, O 1.94, Te 2.67", "guest_moves_Å": 1.8, "film's_largest_move_Å": 1.3, "lesser_sites_passed": 1}, {"top_eV": 3.18, "neighbours_at_the_top_Å": "O 1.58, O 1.85, O 1.86, O 2.13", "next_site_eV": 2.07, "neighbours_there_Å": "O 1.58, O 1.93, O 1.97, O 1.98, O 2.24", "guest_moves_Å": 3.1, "film's_largest_move_Å": 4.0, "lesser_sites_passed": 1}], "film's_bonds_changed_at_the_end": {"broken": {"Te–O": 10, "Te–Te": 1}, "made": {"Te–O": 10, "Te–Te": 1}}, "lasting_change_in_the_film_eV": -1.0}}, "cell 2": {"search": "5 paths that a learned potential proposed, 1051 pulls (482 of them drawing together atoms of the film that had lost a bond) and 15 bands met 526 sites and 84 converged saddles, in 51,869 force calls, of which the last 7,612 gained little or nothing. It had gone on from a lower site that was found after it first ended.", "barrier_eV": {"r²SCAN": 2.91, "r²SCAN+rVV10": 2.9, "PBEsol": 2.48, "HSE06": 2.96, "DD-PBE0": 2.93}, "r²SCAN": {"lowest_site": {"film's_bonds_changed": {"broken": {"Te–O": 5}, "made": {"Te–O": 1}}, "neighbours_Å": "O 1.65, O 1.87, O 1.95, O 1.95, O 1.96", "guest's_Bader_charge_e": 2.11, "cell's_moment_μB": 1.0, "guest's_Hirshfeld_moment_μB": 0.93, "highest_filled_level": {"over_the_film's_valence_edge_eV": 1.25, "share_on_the_guest": 0.66}, "film's_strain_energy_eV": 7.94, "atoms_within_3.6_Å_of_the_guest_xyz": "O -0.62 -0.77 1.33; O 1.70 0.71 0.32; O -0.76 1.80 0.06; O -1.25 -0.08 -1.50; O 0.91 -1.42 -1.00; Te 3.03 -0.63 0.75; Te 0.01 -1.90 -2.60; Te -1.66 1.66 -2.22"}, "highest_top": {"distance_from_the_lowest_site_Å": 8.9, "film's_bonds_changed_since_then": {"broken": {"Te–O": 5}, "made": {"Te–O": 7}}, "neighbours_Å": "O 1.73, O 1.78, O 1.82, O 1.84, O 2.79", "guest's_Bader_charge_e": 2.11, "cell's_moment_μB": 1.0, "guest's_Hirshfeld_moment_μB": 0.89, "lowest_empty_level": {"over_the_film's_valence_edge_eV": 1.8, "share_on_the_guest": 0.69}, "film's_strain_energy_eV": 9.18, "atoms_within_3.6_Å_of_the_guest_xyz": "O 0.90 1.18 -0.87; O -1.20 -0.63 -1.15; O -1.32 1.01 0.75; O 1.12 -0.95 1.11; O 1.33 -1.54 -1.90; Te -2.89 1.13 -0.40; Te 2.41 2.06 0.03; Te -0.53 -1.37 -2.99; O -0.41 0.72 3.32; Te 1.71 -3.03 -0.78"}, "hops": [{"top_eV": 1.97, "top_is": "the highest point of a pull or a band, as no saddle converged", "neighbours_at_the_top_Å": "O 1.76, O 1.86, O 1.93, O 1.98, O 2.00", "next_site_eV": 0.21, "neighbours_there_Å": "O 1.66, O 1.85, O 1.94, O 1.95, O 1.97", "guest_moves_Å": 0.8, "film's_largest_move_Å": 1.8}, {"top_eV": 2.58, "top_is": "the highest point of a pull or a band, as no saddle converged", "neighbours_at_the_top_Å": "O 1.60, O 1.90, O 1.93, O 2.13, O 2.20", "next_site_eV": 1.75, "neighbours_there_Å": "O 1.61, O 1.92, O 1.93, O 2.05, O 2.05", "guest_moves_Å": 4.8, "film's_largest_move_Å": 3.0, "lesser_sites_passed": 5}, {"top_eV": 2.58, "top_is": "the highest point of a pull or a band, as no saddle converged", "neighbours_at_the_top_Å": "O 1.60, O 1.93, O 2.00, O 2.03, O 2.15", "next_site_eV": 1.57, "neighbours_there_Å": "O 1.61, O 1.92, O 1.97, O 2.00, O 2.04", "guest_moves_Å": 2.2, "film's_largest_move_Å": 1.5, "lesser_sites_passed": 1}, {"top_eV": 2.74, "top_is": "the highest point of a pull or a band, as no saddle converged", "neighbours_at_the_top_Å": "O 1.60, O 1.91, O 1.94, O 2.10, O 2.22", "next_site_eV": 1.65, "neighbours_there_Å": "O 1.65, O 1.90, O 2.00, O 2.02, O 2.02, O 2.28", "guest_moves_Å": 2.0, "film's_largest_move_Å": 1.4, "lesser_sites_passed": 2}, {"top_eV": 2.76, "top_is": "the highest point of a pull or a band, as no saddle converged", "neighbours_at_the_top_Å": "O 1.63, O 1.88, O 1.94, O 2.07, O 2.12", "next_site_eV": 1.76, "neighbours_there_Å": "O 1.70, O 1.89, O 1.91, O 1.94, O 2.13", "guest_moves_Å": 1.1, "film's_largest_move_Å": 2.0}, {"top_eV": 2.91, "neighbours_at_the_top_Å": "O 1.73, O 1.78, O 1.82, O 1.84, O 2.79", "next_site_eV": 2.55, "neighbours_there_Å": "O 1.67, O 1.91, O 1.93, O 1.95, O 2.06", "guest_moves_Å": 3.6, "film's_largest_move_Å": 2.1, "lesser_sites_passed": 7}], "film's_bonds_changed_at_the_end": {"broken": {"Te–O": 4}, "made": {"Te–O": 7, "Te–Te": 2}}, "lasting_change_in_the_film_eV": -0.12}}}, "run_times": ["further relaxations at one charge, in r²SCAN at the searches' cutoff, in our DFT code, 2 runs (103 atoms): 301 to 334 s each on one H100.", "a stretch of the search for hops, in r²SCAN at the searches' cutoff, in our DFT code, 7 runs (103 atoms): 648 to 4,233 s each on one H100.", "searches for saddles and their ends with a learned potential, and not DFT, 6 runs (103 atoms): 413 to 653 s each on one shared H100.", "saddles from proposed paths, in r²SCAN at the searches' cutoff, in our DFT code, 2 runs (103 atoms): 474 to 673 s each on one H100.", "single points in r²SCAN, with the search for lower states, in our DFT code, 9 runs (102 to 103 atoms): 102 to 1,315 s each on 8 vCPUs (AMD EPYC 9755).", "single points in r²SCAN, then r²SCAN+rVV10, then PBEsol, with the search for lower states, in our DFT code, 5 runs (103 atoms): 269 to 637 s each on 8 vCPUs (AMD EPYC 9755).", "single points in HSE06, then DD-PBE0, with the search for lower states, in our DFT code, 5 runs (103 atoms): 28 to 42 s each on one H100.", "relaxations of the film with the guest taken out, in r²SCAN at the searches' cutoff, in our DFT code, 3 runs (102 atoms): 1,017 to 1,258 s each on 4 vCPUs (AMD EPYC 9755)."]}